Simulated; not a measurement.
{"material": "amorphous La₅₅Si₂₃Al₂₂ oxynitride with 39% N", "family": "amorphous high-κ oxides", "design": {"base": "La", "second": "Al", "second_percent": 22, "third": "Si", "third_percent": 23, "fourth": null, "fourth_percent": 0, "nitrogen": 39}, "nominal_atomic_percent": {"Al": 9.36, "La": 23.39, "N": 22.41, "O": 35.06, "Si": 9.78}, "method": "One cell of this glass, which learned potentials quenched from the melt and DFT then relaxed. One cell's values scatter about the glass's. Springs kept the hot anions from pairing. So fast a quench leaves more disorder than a real glass has, and the composition may really crystallise or unmix. VASP then calculated the cells in r²SCAN+rVV10 at one k-point, without spin. A cell counts as relaxed if no force is over 0.15 eV/Å. A learned potential proposes how the ions follow a strain or a field, and directions in which it slides are pinned. That can leave one cell's modulus a fifth too high. The moduli are Voigt's averages, an upper bound. Neighbours are counted within 1.32 times the cation's usual distance to its three nearest anions, and their means are over the cations. The mean bond length averages each kind of bond's median. The formation energy is from the elements' crystals and molecules, whose runs had their own cutoff and k-meshes, with no correction. The electrons' responses are plain r²SCAN's. The spectrum is of independent electrons on a finer mesh, with the empty bands raised by HSE06's shift. Tauc's line is fitted where α is 30,000 to 200,000 per cm, and no gap is given where it ends well below the cells' lowest transitions. The index is at 633 nm, from ε∞ in a finite field, with that spectrum's dispersion.", "check_against_measurements": {"summary": "Against measurements on dense films and bulk glasses of oxides and oxynitrides, this method's mean error, and its root-mean-square error in a change, were: density 1% low and 5% (45 cases); Young's modulus 18% low and 21% (29 cases); index 1% high and 3% (34 cases); dielectric constant κ 3% low and 37% (76 cases); Tauc gap 13% low and 23% (31 cases, and 1 with no value). Over amorphous materials of all sorts, they were 1% high and 2% for 50 bond lengths, and 1% high and 13% for 53 coordination numbers. No formation energy or thermal conductivity was compared.", "properties": {"density": {"bar": "met", "least_change_taken_as_resolved": "12%"}, "Young's modulus": {"bar": "missed, with an error in a change of 21% (23% among films), against a bar of 11% and 64% for predicting no change", "least_change_taken_as_resolved": "26%"}, "refractive index": {"bar": "missed, with an error in a change of 4.1% among films, against a bar of 3.5% and 19% for predicting no change", "least_change_taken_as_resolved": "7%"}, "dielectric constant κ": {"bar": "missed, with an error in a change of 37% (45% among films), against a bar of 15% and 90% for predicting no change", "least_change_taken_as_resolved": "57%"}, "Tauc gap": {"bar": "missed, with an error in a change of 23%, against a bar of 9% and 39% for predicting no change", "least_change_taken_as_resolved": "26%"}, "mean bond length": {"bar": "missed, with an error in a change of 2.7% among films, against a bar of 2% and 22% for predicting no change", "least_change_taken_as_resolved": "4%"}, "mean coordination number": {"bar": "missed, with an error in a change of 13% (15% among films), against a bar of 10% and 69% for predicting no change", "least_change_taken_as_resolved": "17%"}}}, "known_limit": "In the comparison with measurements, five of nine films with much La or Zr had a calculated κ of 1.6 to 1.8 times the measured one, though two of LaLuO₃ had a third too little. So a rise in κ that comes from adding either may not be real.", "atoms_in_the_cell": {"Al": 9, "La": 23, "N": 22, "O": 35, "Si": 10}, "density_g_per_cm3": 5.182, "youngs_modulus_gpa": 91.487, "mean_coordination": 5.452, "mean_bond_length_angstrom": 2.282, "formation_energy_ev_per_atom": -2.67, "static_dielectric_constant": 19.054, "refractive_index": 2.112, "tauc_gap_ev": 3.82, "bulk_modulus_gpa": 92.583, "shear_modulus_gpa": 34.257, "electronic_dielectric_constant": 4.279, "hse06_gap_between_levels_at_gamma_ev": 3.681, "failures": [], "structure_from_the_learned_potential": {"cubic_cell_side_angstrom": 11.395, "positions_angstrom": {"Al": [[6.838, 1.56, 10.935], [0.804, 6.496, 1.668], [9.179, 2.892, 9.705], [0.175, 7.791, 7.389], [5.453, 4.58, 2.813], [3.236, 2.943, 7.314], [7.866, 4.842, 3.763], [3.964, 2.025, 4.375], [9.292, 2.499, 5.006]], "La": [[3.078, 7.487, 3.685], [2.172, 9.21, 9.778], [10.362, 1.136, 1.552], [9.26, 10.934, 4.597], [10.664, 6.508, 4.532], [6.624, 7.912, 2.248], [1.539, 3.649, 3.201], [1.698, 1.988, 10.606], [0.975, 0.22, 6.336], [2.281, 10.963, 3.162], [8.904, 6.359, 8.683], [7.151, 5.02, 0.111], [5.972, 9.403, 8.767], [3.518, 5.628, 0.156], [5.054, 10.232, 5.555], [6.828, 7.036, 5.75], [0.044, 9.28, 1.307], [6.88, 1.592, 2.912], [6.884, 2.559, 7.595], [4.627, 10.625, 0.467], [10.013, 11.265, 9.495], [0.012, 3.646, 7.5], [4.411, 6.31, 8.26]], "N": [[5.387, 6.024, 1.716], [9.759, 7.821, 6.641], [9.207, 1.529, 3.455], [0.861, 4.756, 5.285], [6.173, 4.84, 4.487], [8.624, 9.143, 9.007], [0.597, 7.699, 3.04], [0.871, 4.708, 10.653], [6.9, 9.493, 0.023], [2.621, 9.807, 5.21], [4.395, 2.916, 5.89], [4.041, 8.636, 7.324], [1.624, 7.217, 6.232], [0.457, 2.792, 1.179], [9.402, 9.652, 0.295], [0.877, 7.414, 0.049], [8.228, 0.757, 0.425], [3.752, 5.69, 5.413], [5.6, 1.603, 0.89], [11.246, 6.632, 8.773], [4.254, 3.127, 2.853], [1.17, 9.409, 7.626]], "O": [[5.598, 8.276, 4.268], [7.23, 3.958, 2.327], [6.694, 7.282, 8.016], [11.215, 10.869, 3.238], [7.566, 9.513, 6.4], [5.895, 0.576, 9.761], [4.345, 8.919, 10.313], [7.327, 3.096, 10.21], [8.489, 1.377, 8.876], [3.632, 9.323, 2.126], [2.306, 5.68, 2.217], [4.912, 0.136, 7.524], [9.111, 4.026, 8.286], [5.862, 4.817, 7.043], [10.886, 2.133, 9.538], [2.47, 6.686, 9.558], [9.188, 4.253, 4.749], [3.314, 0.159, 9.79], [4.809, 0.525, 3.972], [3.051, 1.026, 1.388], [3.481, 3.29, 0.214], [8.216, 6.597, 3.622], [1.805, 1.939, 7.584], [4.268, 2.434, 8.685], [8.283, 7.132, 10.911], [0.671, 11.012, 11.071], [7.786, 1.762, 5.677], [10.98, 5.211, 1.756], [9.912, 10.566, 7.003], [2.23, 1.57, 4.414], [7.727, 10.41, 2.529], [5.381, 5.515, 10.192], [9.623, 3.902, 11.204], [10.677, 1.919, 5.973], [2.474, 4.589, 7.469]], "Si": [[8.341, 8.748, 10.682], [0.901, 6.316, 10.069], [11.147, 4.167, 0.439], [4.13, 2.294, 1.322], [4.99, 4.51, 5.648], [4.503, 0.838, 8.925], [8.022, 10.54, 0.883], [2.156, 5.554, 6.055], [8.966, 9.228, 7.275], [2.478, 8.768, 6.605]]}}, "structure_relaxed_by_dft": {"cubic_cell_side_angstrom": 11.37, "positions_angstrom": {"Al": [[6.822, 1.552, 10.921], [0.786, 6.486, 1.651], [9.148, 2.87, 9.678], [0.142, 7.777, 7.354], [5.437, 4.574, 2.819], [3.229, 2.928, 7.318], [7.858, 4.833, 3.742], [3.974, 2.018, 4.384], [9.275, 2.497, 5.007]], "La": [[3.07, 7.469, 3.7], [2.199, 9.173, 9.713], [10.346, 1.123, 1.528], [9.237, 10.89, 4.547], [10.639, 6.483, 4.506], [6.594, 7.894, 2.214], [1.53, 3.631, 3.189], [1.714, 1.972, 10.572], [0.946, 0.223, 6.308], [2.281, 10.94, 3.174], [8.871, 6.338, 8.667], [7.124, 4.992, 0.095], [5.957, 9.382, 8.775], [3.509, 5.671, 0.162], [5.053, 10.215, 5.548], [6.85, 7.017, 5.729], [0.095, 9.267, 1.275], [6.879, 1.597, 2.905], [6.852, 2.523, 7.565], [4.625, 10.594, 0.483], [10.034, 11.222, 9.439], [0.014, 3.651, 7.501], [4.395, 6.306, 8.222]], "N": [[5.366, 6.022, 1.722], [9.695, 7.786, 6.613], [9.225, 1.531, 3.449], [0.873, 4.755, 5.243], [6.178, 4.826, 4.483], [8.602, 9.106, 8.975], [0.57, 7.696, 3.018], [0.847, 4.684, 10.606], [6.902, 9.48, 0.022], [2.634, 9.761, 5.193], [4.404, 2.907, 5.903], [3.983, 8.644, 7.384], [1.627, 7.195, 6.241], [0.438, 2.783, 1.18], [9.415, 9.66, 0.263], [0.878, 7.397, 0.03], [8.2, 0.777, 0.469], [3.765, 5.68, 5.42], [5.583, 1.616, 0.891], [11.204, 6.61, 8.728], [4.257, 3.112, 2.873], [1.122, 9.406, 7.586]], "O": [[5.585, 8.259, 4.254], [7.217, 3.961, 2.311], [6.659, 7.276, 7.993], [11.211, 10.838, 3.253], [7.5, 9.494, 6.393], [5.893, 0.555, 9.757], [4.342, 8.853, 10.35], [7.3, 3.08, 10.173], [8.478, 1.353, 8.855], [3.591, 9.3, 2.114], [2.281, 5.673, 2.219], [4.935, 0.182, 7.498], [9.096, 4.014, 8.259], [5.884, 4.802, 7.039], [10.855, 2.125, 9.545], [2.451, 6.652, 9.51], [9.174, 4.248, 4.736], [3.325, 0.126, 9.768], [4.818, 0.514, 3.965], [3.028, 1.03, 1.385], [3.458, 3.32, 0.254], [8.203, 6.588, 3.593], [1.793, 1.926, 7.6], [4.235, 2.434, 8.713], [8.276, 7.115, 10.9], [0.696, 10.996, 10.975], [7.743, 1.78, 5.628], [10.935, 5.213, 1.731], [9.865, 10.537, 6.962], [2.24, 1.568, 4.433], [7.737, 10.361, 2.532], [5.359, 5.508, 10.16], [9.576, 3.893, 11.169], [10.646, 1.936, 5.995], [2.461, 4.57, 7.448]], "Si": [[8.343, 8.736, 10.652], [0.879, 6.287, 10.028], [11.104, 4.155, 0.427], [4.119, 2.3, 1.339], [5.003, 4.496, 5.648], [4.506, 0.84, 8.918], [8.022, 10.519, 0.879], [2.16, 5.538, 6.04], [8.917, 9.199, 7.249], [2.453, 8.757, 6.605]]}}, "run_times": ["melt and quench on the learned potential PET-MAD-S 1.6 (with VASP's single points, to correct its pressure), 6 runs (99 to 101 atoms): 7,954 to 8,485 s each on 4 vCPUs (AMD EPYC).", "r²SCAN+rVV10 relaxation in VASP, 6 runs (99 to 101 atoms): 337 to 3,162 s each on 16 vCPUs (AMD EPYC, Intel Xeon).", "r²SCAN response to a field in VASP, 4 runs (99 to 101 atoms): 1,727 to 2,724 s each on 16 vCPUs (AMD EPYC).", "r²SCAN response to a field in VASP (again, by damped steps, as the Born charges had missed their sum rule) (99 atoms): 2,980 s on 16 vCPUs (Intel Xeon).", "r²SCAN+rVV10 force constants in VASP, 4 runs (99 to 101 atoms): 584 to 1,637 s each on 16 vCPUs (AMD EPYC, Intel Xeon).", "r²SCAN+rVV10 elastic constants in VASP, 6 runs (99 to 101 atoms): 845 to 2,146 s each on 16 vCPUs (AMD EPYC, Intel Xeon).", "HSE06 levels in VASP, 4 runs (99 to 101 atoms): 237 to 559 s each on 16 vCPUs (AMD EPYC, Intel Xeon).", "r²SCAN optical spectrum in VASP, 4 runs (99 to 101 atoms): 759 to 1,012 s each on 16 vCPUs (AMD EPYC, Intel Xeon)."]}